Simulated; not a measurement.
{"series": "Loss of a proton from M(I) with 1 × ethylenediamine, at a net charge of +1", "what_changes": "the element M", "about": "These values are gathered from the members' own records, and the series may have further members that aren't given here. A pair of members is compared in the methods that have both. The methods disagree on it if two put it in opposite orders, each by more than any stated margin, and it's otherwise too close to tell if one is within that margin. Signs are counted likewise. A percentage is null where the mean size is within the margin. Agreement between methods doesn't show that they're right.", "quantities": [{"quantity": "pKa, with 12 outer waters", "methods_and_checks": ["Single points in def2-TZVPD and SMD water, with any CCSD(T) in a local approximation (DLPNO) and near its basis limit, on B3LYP-D4's structures and vibrations of the lowest forms that a learned potential proposed, at 25 °C. Any CCSD(T) has ωB97M-V's outer waters. All methods share their arrangements, which scatter by about 6 kJ/mol a solute, so small differences between members may be chance. Against 183 pKa values of complexes and oxoacids that were measured, or follow from measured constants, ωB97M-V's values with 12 outer waters were 1.6 powers of ten off on average (26% of their mean size), with a mean error of −0.3. The other methods' average misses were: PBE0-D3(BJ) 2.2, r²SCAN-D4 2.6, CCSD(T) 2.1 (on 81). Between like-charged cases that differ only in the ion or the ligand, the 1548 changes were off by 55% of their measured mean size, and 90% of the 1221 of a power of ten or more had the right sign. Within one oxidation state, the 563 changes were off by 80% of their measured mean size, and 85% of the 362 of a power of ten or more had the right sign. The check of ωB97M-V, whose marks were 2 powers of ten, 50% and 85%, was missed. "], "members": [{"member": "Cu", "note": "[Cu(C₂H₈N₂)(H₂O)]⁺ ⇌ [Cu(C₂H₈N₂)(OH)] + H⁺.", "ωB97M-V": 8.4, "PBE0-D3(BJ)": 6.8, "r²SCAN-D4": 4.9, "CCSD(T)": 7.1}, {"member": "Ag", "note": "[Ag(C₂H₈N₂)(H₂O)₂]⁺ ⇌ [Ag(C₂H₈N₂)(OH)] + H₂O + H⁺.", "ωB97M-V": 11.2, "PBE0-D3(BJ)": 8.1, "r²SCAN-D4": 7.1, "CCSD(T)": 9.7}, {"member": "Au", "note": "[Au(C₂H₉N₂)(OH)]⁺ ⇌ [Au(C₂H₈N₂)(OH)] + H⁺.", "ωB97M-V": 9.7, "PBE0-D3(BJ)": 8.2, "r²SCAN-D4": 8.1, "CCSD(T)": 10.4}], "agreement": {"margin": 0.5, "all methods": {"on_each_member's_sign": {"agree": 3, "disagree": 0}, "on_each_pair's_order": {"agree": 2, "disagree": 1}}, "PBE0-D3(BJ) against ωB97M-V": {"on_each_member's_sign": {"agree": 3, "disagree": 0}, "on_each_pair's_order": {"agree": 2, "disagree": 0, "too_close_to_tell": 1}, "mean_difference": -2.07, "mean_absolute_difference_as_percent_of_the_mean_size": 21.2, "mean_absolute_difference_in_changes_between_members_as_percent_of_their_mean_size": 57.1}, "r²SCAN-D4 against ωB97M-V": {"on_each_member's_sign": {"agree": 3, "disagree": 0}, "on_each_pair's_order": {"agree": 2, "disagree": 1}, "mean_difference": -3.07, "mean_absolute_difference_as_percent_of_the_mean_size": 31.4, "mean_absolute_difference_in_changes_between_members_as_percent_of_their_mean_size": 89.3}, "CCSD(T) against ωB97M-V": {"on_each_member's_sign": {"agree": 3, "disagree": 0}, "on_each_pair's_order": {"agree": 2, "disagree": 1}, "mean_difference": -0.7, "mean_absolute_difference_as_percent_of_the_mean_size": 11.9, "mean_absolute_difference_in_changes_between_members_as_percent_of_their_mean_size": 78.6}}}, {"quantity": "pKa, with no outer waters", "methods_and_checks": ["Single points in def2-TZVPD and SMD water, with any CCSD(T) in a local approximation (DLPNO) and near its basis limit, on B3LYP-D4's structures and vibrations of the lowest forms that a learned potential proposed, at 25 °C. Each species' form was chosen by ωB97M-V, allowing for outer waters, and so needn't be its lowest without them, or in another method. Against 184 pKa values of complexes and oxoacids that were measured, or follow from measured constants, ωB97M-V's values with no outer waters were 3.7 powers of ten off on average (61% of their mean size), with a mean error of −1.6. The other methods' average misses were: PBE0-D3(BJ) 3.7, r²SCAN-D4 3.6, LC-ωPBE-D3(BJ) 3.8, CCSD(T) 4.3 (on 98). Between like-charged cases that differ only in the ion or the ligand, the 1583 changes were off by 91% of their measured mean size, and 87% of the 1256 of a power of ten or more had the right sign. Within one oxidation state, the 564 changes were off by 118% of their measured mean size, and 85% of the 363 of a power of ten or more had the right sign. The check of ωB97M-V, whose marks were 2 powers of ten, 50% and 85%, was missed. "], "members": [{"member": "Cu", "note": "[Cu(C₂H₈N₂)(H₂O)]⁺ ⇌ [Cu(C₂H₈N₂)(OH)] + H⁺.", "ωB97M-V": 10.6, "PBE0-D3(BJ)": 12.9, "r²SCAN-D4": 10.1, "LC-ωPBE-D3(BJ)": 13.2, "CCSD(T)": 11.0}, {"member": "Ag", "note": "[Ag(C₂H₈N₂)(H₂O)₂]⁺ ⇌ [Ag(C₂H₈N₂)(OH)] + H₂O + H⁺.", "ωB97M-V": 11.6, "PBE0-D3(BJ)": 13.1, "r²SCAN-D4": 11.1, "LC-ωPBE-D3(BJ)": 13.7, "CCSD(T)": 11.7}, {"member": "Au", "note": "[Au(C₂H₉N₂)(OH)]⁺ ⇌ [Au(C₂H₈N₂)(OH)] + H⁺.", "ωB97M-V": 5.6, "PBE0-D3(BJ)": 8.9, "r²SCAN-D4": 8.1, "LC-ωPBE-D3(BJ)": 9.1, "CCSD(T)": 7.9}], "agreement": {"margin": 0.5, "all methods": {"on_each_member's_sign": {"agree": 3, "disagree": 0}, "on_each_pair's_order": {"agree": 2, "disagree": 0, "too_close_to_tell": 1}}, "PBE0-D3(BJ) against ωB97M-V": {"on_each_member's_sign": {"agree": 3, "disagree": 0}, "on_each_pair's_order": {"agree": 2, "disagree": 0, "too_close_to_tell": 1}, "mean_difference": 2.37, "mean_absolute_difference_as_percent_of_the_mean_size": 25.5, "mean_absolute_difference_in_changes_between_members_as_percent_of_their_mean_size": 30.0}, "r²SCAN-D4 against ωB97M-V": {"on_each_member's_sign": {"agree": 3, "disagree": 0}, "on_each_pair's_order": {"agree": 3, "disagree": 0}, "mean_difference": 0.5, "mean_absolute_difference_as_percent_of_the_mean_size": 12.6, "mean_absolute_difference_in_changes_between_members_as_percent_of_their_mean_size": 50.0}, "LC-ωPBE-D3(BJ) against ωB97M-V": {"on_each_member's_sign": {"agree": 3, "disagree": 0}, "on_each_pair's_order": {"agree": 2, "disagree": 0, "too_close_to_tell": 1}, "mean_difference": 2.73, "mean_absolute_difference_as_percent_of_the_mean_size": 29.5, "mean_absolute_difference_in_changes_between_members_as_percent_of_their_mean_size": 23.3}, "CCSD(T) against ωB97M-V": {"on_each_member's_sign": {"agree": 3, "disagree": 0}, "on_each_pair's_order": {"agree": 3, "disagree": 0}, "mean_difference": 0.933, "mean_absolute_difference_as_percent_of_the_mean_size": 10.1, "mean_absolute_difference_in_changes_between_members_as_percent_of_their_mean_size": 36.7}}}]}